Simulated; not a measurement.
{"formula": "Tl2O", "space_group": "R-3m", "property": "relaxed structure and ground state", "method": {"name": "vdW-DF2", "program": "VASP 6.6.1", "in_general": "The crystal is relaxed with density functional theory in VASP, a plane-wave PAW code, using vdW-DF2, a nonlocal van der Waals functional, with spin. DFT starts from a learned potential's guess (PET-MAD or PET-OMat) where that lies near the starting structure, and from the starting structure too where the guess goes far. A few collinear magnetic orders are tried wherever a moment survives, and the relaxation keeps the starting symmetry unless such an order lowers it. All this is at 0 K, for perfectly ordered crystals, without zero-point energy, spin–orbit coupling or a Hubbard U. VASP gives the energies, forces and stresses, and our own optimiser moves the atoms and the cell, with the stress corrected for the finite cutoff.", "caveats": ["Spin–orbit coupling, which is left out, may narrow or close this gap. In our tests on 202 insulators with thallium, pooled over methods from PBE and r²SCAN to hybrids and G₀W₀, it took 0.15 eV off the gap in the median, and up to 1.0."]}, "structure": {"cell": {"a": 3.753, "c": 40.727}, "sites": [["Tl", "6c", 0, 0, 0.121], ["Tl", "6c", 0, 0, 0.2876], ["O", "6c", 0, 0, 0.4168]], "relaxed_in": "vdW-DF2", "starting_structure": "a measured one from the Crystallography Open Database", "before_relaxation": {"space_group": "R-3m", "cell": {"a": 3.516, "c": 37.84}, "sites": [["Tl", "6c", 0, 0, 0.123], ["Tl", "6c", 0, 0, 0.29], ["O", "6c", 0, 0, 0.417]]}}, "values": {"volume_Å3_per_atom": 27.6, "density_g_per_cm3": 8.52, "formation_energy_eV_per_atom": -0.77, "band_gap_eV": 0.66, "least_direct_gap_eV": 0.66, "magnetic_order": "none"}, "measured": ["Measured at an unlisted temperature: a = 3.516 Å and c = 37.840 Å (Sabrowsky, Zeitschrift für anorganische und allgemeine Chemie 381, 266, 1971; COD 1528007). The relaxed volume is 22.6% larger. In the measured cell, the relaxed fractional coordinates put every atom within 0.10 Å of its measured place."], "notes_on_the_results": {"notes": ["Relaxed Tl₂O: space group R-3m, 6 atoms in the primitive cell, 27.60 Å³ per atom, 8.52 g/cm³", "Neighbours: Tl1 has 3 O at 2.65 Å [TlO₃ trigonal pyramid]. Tl2 has 3 O at 2.65 Å [TlO₃ trigonal pyramid]. O has 6 Tl at 2.65 Å [OTl₆ octahedron]. The shortest Tl–Tl distance is 3.75 Å.", "The strongest bonds, judged by their lengths, form layers, and the shortest contact between those is Tl–Tl at 4.31 Å.", "Formation energy: −0.770 eV per atom, from hcp Tl (space group P6_3/mmc) and O₂ molecules.", "Magnetism: no moments survive from a start with parallel spins.", "Band gap (vdW-DF2): 0.66 eV, direct, at Γ. Spin–orbit coupling, which is left out, may narrow or close this gap. In our tests on 202 insulators with thallium, pooled over methods from PBE and r²SCAN to hybrids and G₀W₀, it took 0.15 eV off the gap in the median, and up to 1.0."]}, "run_times": {"this_calculation": ["VASP, vdW-DF2 single point (6 atoms, 49 k-points, spin-polarised, light settings): 44 s on 16 vCPUs (AMD EPYC).", "The learned potential PET-OMat, finite-difference Hessian to precondition DFT's relaxation, 2 runs (6 atoms): 8 to 16 s each on 4 vCPUs (AMD EPYC).", "VASP, vdW-DF2 relaxation, 2 runs (6 atoms): 93 s (128 k-points, 3 steps) and 2.0 min (100 k-points, 5 steps) on 16 vCPUs (AMD EPYC).", "VASP, vdW-DF2 single point with band energies (6 atoms, 128 k-points, bands at 105 k-points): 64 s on 16 vCPUs (AMD EPYC).", "Together these used 87 vCPU-minutes."]}}